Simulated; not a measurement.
{"formula": "BaO", "space_group": "Fm-3m", "property": "point defect", "of": {"defect": "Y on Ba's site"}, "method": {"name": "HSE06 supercell at one k-point, with the atoms held where r²SCAN left them after a search in PBEsol, and corrected for its size", "program": "VASP 6.6.1, with our DFT code for the band gap and the permittivities, and pydefect 0.10.1 for the correction", "known_error": "Twenty donors' levels were 0.13 eV from measured ones on average, but the eight deeper than 0.1 eV were 0.3 off and the worst 1.2."}, "notes": ["Charges from +1 to −1 were calculated, in a supercell of 54 atoms whose images lie 11.8 Å apart. There, at one mean-value k-point, away from Γ, VASP relaxed seven defect structures with PBEsol, and then, with r²SCAN, the best at each charge that the defect held. A relaxation stops, often at its first step in the second functional, once it is predicted to gain under 4 meV more in the first or 8 meV in the second, and that gain is counted. One that runs out of steps may have up to 50 meV left. The size correction (after Kumagai and Oba) uses a static permittivity of 59.", "The remaining notes are on the crystal's structure and ground state.", "The gap in r²SCAN is typically 20 to 30% too narrow, by our tests."], "caution": "Some of these results are doubtful; see the notes after them.", "structure": {"cell": {"a": 5.544}, "sites": [["Ba", "4a", 0, 0, 0], ["O", "4b", 0.5, 0.5, 0.5]], "relaxed_in": "r²SCAN", "starting_structure": "a measured one from the Crystallography Open Database"}, "values": {"host_band_gap_eV": 3.32, "stable_charges": [1, 0], "transition_levels": [{"charges": "+1/0", "above_valence_band_eV": 3.32, "below_conduction_band_eV": 0.0, "kind": "shallow donor"}]}, "ground_state": {"method": "r²SCAN", "program": "our DFT code", "energy_above_hull_meV_per_atom": 0, "magnetic_order": "none"}, "notes_on_the_results": {"notes": ["VASP then ran HSE06 on two of the defect's structures and on the perfect cell, with the atoms held. Those are the states that were stable in r²SCAN or might become so, and the hybrid hasn't tested any other charge. The valence-band top is the perfect cell's highest level, moved by r²SCAN's step from its k-point to the true top, and the gap of 3.3 eV is HSE06's by our DFT code.", "As the Fermi level rises through the gap, the defect's charge goes from +1 to 0. (+1/0) is shallow: no deeper state of its electron was found, and a hydrogen-like model with a calculated band mass of 0.47 free-electron masses binds it by under 0.01 eV. No negative state was found to be stable in the gap.", "Counting from the valence-band top, the study from r²SCAN's energies, in the same gap, has (+1/0) shallow, under 0.01 eV from the conduction-band bottom by a hydrogen-like model.", "At a charge of +1, it has 6 O at 2.39 Å, where Ba had 6 O at 2.77 Å.", "In HSE06 some of the charge is in a band at a charge of 0, so that state is left out.", "At a charge of −1 the extra electrons spread widely from each of the search's usual starting structures that settled in PBEsol, whose conduction band lies too low. So three distorted starting structures were relaxed again at a k-point where that band lies 0.32 eV higher. None gave a settled structure with those electrons localised in the gap. A DX centre isn't ruled out.", "These further numbers aren't settled. A state at a charge of 0 isn't counted, since some of the charge is in a band. If it is counted, then by HSE06's own states, at +1 and 0, (+1/0) lies 0.16 eV inside the conduction band. The energy of so spread an electron depends on the cell. At its one k-point, the perfect crystal's lowest empty level lies 0.37 eV above the conduction-band bottom, and the electron gains up to 0.11 eV by exchange with itself.", "Places off the site weren't searched at a charge of +1, and so small an ion may lie lower at one. Only the nearest neighbours are listed, so longer bonds may be left out.", "A shallow level's depth isn't the hybrid's own, since the model takes its mass and permittivity from the study in r²SCAN. HSE06 often makes so wide a gap too narrow, by a few tenths of an eV or, in the widest, by over 2 eV, so levels may lie further from one edge or both than is given, and one just inside the true gap may be missed."]}, "run_times": {"this_property": ["Our DFT code, r²SCAN single point (2 atoms, 6×6×6 k-mesh): 3 s on 4 vCPUs (Intel Xeon).", "Our DFT code, HSE06 single point (2 atoms, 6×6×6 k-mesh): 3 s on 16 vCPUs (AMD EPYC).", "Our DFT code, r²SCAN single point with band energies (2 atoms, 432 k-points, bands at 4 k-points): 3 s on 4 vCPUs (Intel Xeon).", "Our DFT code, r²SCAN DFPT Γ-point phonons, permittivity and Born charges with their ground state (2 atoms, 7×7×7 k-mesh, further k-points of its own for the field's response): 7 s on 4 vCPUs (Intel Xeon).", "pydefect, finite-size charge corrections, 7 runs: 2 s each on 4 vCPUs (AMD EPYC), summing to 14 s.", "Its runs, timed or not, include those on the perfect crystal, and the semilocal search for the defect's structures."]}}